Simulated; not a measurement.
{"formula": "Bi2Ga4O9", "space_group": "Pbam", "property": "vacancy", "of": {"defect": "O vacancy", "site": ["O", "8i", 0.1301, 0.7929, 0.2433], "charge": 0}, "method": {"name": "r²SCAN supercell, relaxed in a fixed cell", "program": "dft", "known_error": "In 25 pure metals the vacancy's energy was 0.3 eV from the measured one on average and up to 1.1 eV off, and O's in twelve oxides 0.8 eV and up to 1.9; no alloy or metallic compound was checked, and of magnetic compounds only two oxides, whose O vacancies were 0.3 and 0.9 eV too high."}, "notes": ["It is in a supercell of 120 atoms that repeats every 11.8 Å.", "In the compound the chemical potential of O is at most its element's, and wherever it is lower, the vacancy costs less by as much.", "Only the neutral defect was calculated, though in a crystal with a gap a charged one may cost less.", "An element's sites are numbered in the order in which the structure lists them.", "The values leave out spin–orbit coupling.", "The remaining notes are on the crystal's structure and ground state.", "With spin–orbit coupling a gap in r²SCAN is usually too narrow, so it needn't be nearer the real one than the gap without."], "caution": "The crystal's structure or ground state is in some doubt; see the notes after the results.", "structure": {"cell": {"a": 7.965, "b": 8.311, "c": 5.906}, "sites": [["Bi", "4g", 0.1748, 0.3297, 0], ["Ga", "4e", 0, 0, 0.2582], ["Ga", "4h", 0.1492, 0.6632, 0.5], ["O", "2d", 0, 0.5, 0.5], ["O", "4g", 0.1473, 0.0685, 0], ["O", "4h", 0.1321, 0.0927, 0.5], ["O", "8i", 0.1301, 0.7929, 0.2433]], "relaxed_in": "r²SCAN", "starting_structure": "a calculated one from the Materials Project"}, "values": {"formation_energy_with_its_atom_put_in_its_element_eV": 4.15, "the_same_with_no_atom_moved_eV": 4.84, "element_as": "O₂ molecules", "change_of_net_moment_muB": 0.0}, "ground_state": {"method": "r²SCAN", "program": "dft", "energy_above_hull_meV_per_atom": 0, "magnetic_order": "none"}, "notes_on_the_results": {"notes": ["Of the sites that DFT relaxed, the cheapest is O4.", "Relaxing moves the nearest atoms: 2 Ga by between 0.23 Å inwards and 0.29 Å outwards; 1 Bi by 0.37 Å inwards. The distances that shorten by 0.4 Å or more, to under 3.6 Å, are 1 Bi–Ga from 3.55 to 2.94 Å and 2 Bi–O from 3.56 to 3.15 Å.", "The crystal's gap in r²SCAN is 3.43 eV, and the vacancy leaves 2.0 electrons in it, about 1.2 eV above the valence band.", "The vacancy is set against the supercell relaxed without it, which lies 0.02 eV under the undistorted crystal. A learned potential (PET-OMat) finds the crystal itself ready to distort, as DFT does, so DFT started from the undistorted crystal. Other minima weren't looked for, and one may be lower. Also relaxed: O1, 0.15 eV higher (its largest move is Ga's 0.30 Å, its shortest new contact is Ga–Ga at 3.00 Å and its highest filled level lies about 0.6 eV above the valence band); O2, 0.38 eV higher (its largest move is Bi's 0.44 Å and its highest filled level lies about 1.9 eV above the valence band); O3, 0.74 eV higher (its largest move is Ga's 0.40 Å, its shortest new contact is Ga–Ga at 3.01 Å and its highest filled level lies about 1.3 eV above the valence band).", "The remaining notes are on the crystal's structure and ground state.", "The crystal's relaxation began in space group Pnma with 60 atoms in the primitive cell, and ended within 0.03 Å of the higher symmetry of space group Pbam.", "The ground state's band edges weren't searched for again with spin–orbit coupling, so its gap with that may be too wide.", "Without spin–orbit coupling, a wide gap in r²SCAN of an oxide of Bi is typically within about 10% of the measured edge of absorption."]}, "run_times": {"this_property": ["The learned potential PET-OMat, relaxations of a supercell with a vacancy (119 atoms, 4 defect positions): 91 s on 16 vCPUs (Intel Xeon).", "r²SCAN relaxation in a fixed cell, 5 runs (4 k-points): from 39 s (119 atoms, 6 steps) to 74 s (120 atoms, 6 steps) on 16 vCPUs (AMD EPYC), summing to 4.9 min.", "r²SCAN single point, 11 runs: from 35 s (119 atoms, 4 k-points) to 3.1 min (119 atoms, 16 k-points) on 16 vCPUs, summing to 14 min.", "r²SCAN single point (30 atoms, 64 k-points): 37 s on 4 vCPUs (AMD EPYC).", "Together these used 5.4 vCPU-hours.", "Its runs, timed or not, include those on the perfect crystal, but not any shared ones behind its element's energy."]}}